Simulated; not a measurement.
{"formula": "Nb3Rh3Ir2", "space_group": "Pmmm", "property": "Bader charges", "method": {"name": "r²SCAN, with Bader's analysis of the density", "program": "our DFT code", "known_error": "In our tests on over 100 crystals, our DFT code's and VASP's mean charges of an element differed by 0.01 e in the median, and by about 0.3 e at most, in perchlorates, where our DFT code's match a calculation with all the electrons."}, "notes": ["Sites are numbered by element in the order of the structure's list, and are given only where an element's atoms differ by 0.05 e or more.", "A Bader charge is not an oxidation state: in a salt it's usually smaller, and in an alloy it also counts how the atoms share the space.", "Our own script averages the atoms' charges, and gives any maximum of the density on a bond between two like atoms of a non-metal or metalloid to those atoms.", "Electrons between the atoms, as in an electride, count as an atom's unless the density has a maximum there.", "The values leave out spin–orbit coupling."], "structure": {"cell": {"a": 3.864, "b": 3.903, "c": 8.064}, "sites": [["Nb", "1a", 0, 0, 0], ["Nb", "2r", 0, 0.5, 0.2642], ["Rh", "1c", 0, 0, 0.5], ["Rh", "1f", 0.5, 0.5, 0], ["Rh", "1h", 0.5, 0.5, 0.5], ["Ir", "2s", 0.5, 0, 0.2548]], "relaxed_in": "r²SCAN", "starting_structure": "a calculated one from the Alexandria database"}, "values": {"mean_charges_e": {"Nb": 1.31, "Rh": -0.57, "Ir": -1.1}, "charges_of_unlike_sites_e": {"Nb1": 1.18, "Nb2": 1.37, "Rh1": -0.41, "Rh2": -0.85, "Rh3": -0.46}, "mean_basin_volumes_Å3": {"Nb": 12.6, "Rh": 15.6, "Ir": 18.6}}, "ground_state": {"method": "r²SCAN", "program": "our DFT code", "energy_above_hull_meV_per_atom": 28, "magnetic_order": "none"}, "run_times": {"this_property": ["Our DFT code, r²SCAN single point with Bader charges (8 atoms, 726 k-points): 37 s on 4 vCPUs (AMD EPYC)."]}}